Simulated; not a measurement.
{"formula": "In7GaO12", "space_group": "C2/c", "property": "point defect", "of": {"defect": "Mg on In's site", "site": ["In", "4a", 0, 0, 0]}, "method": {"name": "r²SCAN supercell at one k-point, searched from several starting structures in PBEsol, relaxed in VASP, given its energies by single points in our DFT code, corrected for its size, and set against HSE06's band edges", "program": "VASP 6.6.1 for the supercells' structures, with our DFT code for their energies, our DFT code for the band edges and the permittivity, and pydefect 0.10.1 for the correction", "known_error": "Twenty-four acceptors' levels were 0.26 eV from measured ones on average, and mostly too deep, and localised holes were up to 0.8 eV too deep; formation energies were 0.5 eV off for Schottky and Frenkel pairs, nearly all in halides, and a like calculation of neutral oxygen vacancies was 0.8 eV off. All those tests but the oxygen vacancies' had VASP's energies for the supercells, and not our DFT code's. The cells weren't relaxed again in our DFT code, which would usually change the energies only slightly. A capture's relaxation and emission peak are more sensitive to that."}, "notes": ["Charges from +1 to −1 were calculated, in a supercell of 80 atoms whose images lie 10.0 Å apart. There, at one mean-value k-point, away from Γ, VASP relaxed ten defect structures with PBEsol, and then, with r²SCAN, the best at each charge that the defect held. A relaxation stops, often at its first step in the second functional, once it is predicted to gain under 4 meV more in the first or 8 meV in the second, and that gain is counted. One that runs out of steps may have up to 50 meV left. The size correction (after Kumagai and Oba) uses a static permittivity of 10.8 to 11.0 by axis. Of three sites it is on the one that is lowest at a charge of −1, by 0.07 and 0.08 eV in PBEsol. Its other charges were started only there, and on another site its levels may differ. Of the five sites that In has, only three were calculated.", "O₂ is taken as no richer than at 1000 K and 1 bar, and all else is at 0 K.", "The remaining notes are on the crystal's structure and ground state.", "The gap of an oxide of Zn, Cd, In or tetravalent Sn in r²SCAN is often half the real one."], "caution": "Some of these results are doubtful; see the notes after them.", "structure": {"cell": {"a": 14.171, "b": 10.045, "c": 10.043, "beta": 134.84}, "sites": [["In", "4a", 0, 0, 0], ["In", "4e", 0, 0.2204, 0.25], ["In", "4e", 0, 0.7093, 0.25], ["In", "8f", 0.2148, 0.2512, 0.7178], ["In", "8f", 0.2446, 0.4973, 0.5299], ["Ga", "4b", 0, 0.5, 0], ["O", "8f", 0.0841, 0.3729, 0.4545], ["O", "8f", 0.098, 0.1341, 0.7419], ["O", "8f", 0.1269, 0.3665, 0.0392], ["O", "8f", 0.1336, 0.4155, 0.7617], ["O", "8f", 0.1346, 0.1396, 0.2293], ["O", "8f", 0.1398, 0.0983, 0.5065]], "relaxed_in": "r²SCAN", "starting_structure": "an ordered model of a disordered alloy, made by putting other elements into a structure from the Materials Project or the Crystallography Open Database and relaxing it with the learned potential PET-OMat"}, "values": {"host_band_gap_eV": 2.66, "stable_charges": null, "transition_levels": [{"charges": "0/-1", "above_valence_band_eV": null, "below_conduction_band_eV": null}], "formation_energy_with_fermi_level_at_valence_band_top_eV": {"+1": null, "0": 2.38, "-1": 3.18}, "formation_energy_with_fermi_level_in_mid_gap_eV": 1.86, "growth_for_these_energies": {"favours_the_defect": "most", "chemical_potentials_from_elements_at_0_K_eV": {"Mg": -5.19, "In": -2.98}, "in_equilibrium_with": ["the phases into which the crystal would decompose, in its place", "O₂ gas at 1000 K and 1 bar", "solid In₂O₃ from the Materials Project", "solid MgGa₂O₄ from OQMD"]}, "unpaired_electrons": {"0": 1, "-1": 0}, "capture_of_a_carrier": {"charge_before": 0, "captures": "electron", "zero_phonon_line_eV": 1.85, "relaxation_energy_eV": 0.76, "mean_phonon_energy_meV": 50, "huang_rhys_factor": 15.0, "classical_barrier_to_nonradiative_capture_eV": 0.4, "emission_peak_if_radiative_eV": 1.09, "emission_width_at_300_K_eV": 0.53}}, "ground_state": {"method": "r²SCAN", "program": "our DFT code", "energy_above_hull_meV_per_atom": 19, "magnetic_order": "none"}, "notes_on_the_results": {"notes": ["Aligned by the mean electrostatic potential, HSE06's valence-band top lies 0.73 eV below r²SCAN's, and its conduction-band bottom 0.22 eV above r²SCAN's, whose gap is 1.71 eV with the supercell's settings. Unless it is said below, a deep level stays put while those edges move, so its depth changes by that edge's shift.", "The formation energies and levels are from single points in our DFT code with r²SCAN, at the same k-point, on the structures that VASP relaxed: the perfect cell's and the defect's at charges of +1, 0 and −1, and also as the trapped hole distorts it. The elements' energies are our DFT code's too, as the chemical potentials are. The structures, the spins, the orbitals that decide which states count and the relaxation that follows a capture are VASP's. So are r²SCAN's own gap and band edges above, and the energy by which the perfect crystal traps a carrier, which therefore compares only roughly with the energies here.", "At the level (0/−1) the hole is localised on a single O (one with 3 In and 1 Mg neighbours). Its energy is taken from the orbital that it empties, in the distorted cell with that orbital filled, since r²SCAN would spread it out, and moves with the valence-band top from r²SCAN to HSE06. It isn't known whether the defect can turn positive, since no starting structure put a second hole into the first one's distortion.", "At a charge of −1, it has 6 O at 2.11 to 2.18 Å, where In had 6 O at 2.17 to 2.21 Å. At a charge of 0 the defect has the localised hole. 50% of its orbital is on one O, with 24% in all on two more O nearby. The first O's 3 bonds to In, of 2.12 to 2.18 Å, lengthen by between 0.06 and 0.17 Å, and its bond to Mg, of 2.13 Å, lengthens by 0.02 Å.", "At a charge of +1 it or the atoms near it can rearrange, but the best such structure that was found didn't come out stable: it has 6 O at 1.98 to 2.21 Å, where In had 6 O at 2.17 to 2.21 Å, and lies 0.3 Å off the site.", "These energies put the crystal 19 meV per atom above its competing phases of other formulas, which is within the functional's error, so it is taken as level with them, which narrows the chemical potentials' range or fixes them.", "At a charge of 0 the defect can capture an electron from the conduction-band bottom, which frees 1.85 eV. The atoms then move, by 2.0 amu^½ Å in mass-weighted distance, and give 0.76 eV to phonons, so the emission peaks at 1.09 eV. Of that relaxation, 0.26 eV is the correction for the cell's size, mostly for the ions' polarisation beyond it. The motion and its forces are only those within the cell. By the forces that set off that motion, the phonons' mean energy is 50 meV, and so the Huang–Rhys factor is 15. That makes the band 0.46 eV wide at half its height in the cold, and 0.53 eV at 300 K. The two states' parabolas cross 0.40 eV up, which is the classical barrier to capture without light. Any error in HSE06's gap passes into these energies. Stiff modes rule the phonons' mean energy, so the Huang–Rhys factor is a lower bound. In our tests in GaN, this method's emission peaks were 0.15 to 0.9 eV too low.", "By this method a hole also traps itself in the perfect crystal, by 0.38 eV, so no more than the rest of its depth binds it to the defect.", "Only the nearest neighbours are listed, so longer bonds may be left out. HSE06 often makes so wide a gap too narrow, by a few tenths of an eV or, in the widest, by over 2 eV, so levels may lie further from one edge or both than is given, and one just inside the true gap may be missed. The edges' error also passes into the formation energies of charged states, and of those with a shallow or localised carrier.", "With two or more holes, this defect may have a lower structure than the search found, since two O atoms can then bond, and not every pair was tried. So the values that this is likeliest to change aren't given, and the others are for the structures that were found."]}, "run_times": {"this_property": ["Our DFT code, r²SCAN single point, 6 runs: from 13 s (40 atoms, 24 k-points) to 81 s (80 atoms, 1 k-point, charged cell) on 4 vCPUs, summing to 4.0 min.", "Our DFT code, HSE06 single point with band energies (40 atoms, 3×3×3 k-mesh, bands at 3 k-points): 5.2 min on 32 vCPUs (AMD EPYC).", "Our DFT code, r²SCAN single point with band energies (40 atoms, 32 k-points, bands at 4 k-points): 14 s on 16 vCPUs (AMD EPYC).", "Our DFT code, r²SCAN single point with band energies (40 atoms, 32 k-points, bands at 12 k-points): 62 s on 4 vCPUs (Intel Xeon).", "Our DFT code, r²SCAN DFPT Γ-point phonons, permittivity and Born charges with their ground state (40 atoms, 3×3×3 k-mesh, further k-points of its own for the field's response): 6.8 min on 16 vCPUs (AMD EPYC).", "pydefect, finite-size charge corrections, 17 runs: 1 to 6 s each on 4 vCPUs (AMD EPYC), summing to 49 s.", "Its runs, timed or not, include those on the perfect crystal, and any on an element, but not those behind its hull of competing phases."]}}